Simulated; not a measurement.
{"material": "amorphous Si₀.₈Zr₀.₂O₂ on monolayer WS₂", "family": "amorphous insulators on monolayer channels", "design": {"channel": "WS2", "host": "Si", "guest": "Zr", "share": 0.2, "nitrogen": 0}, "what": "one periodic stack of amorphous Si₀.₈Zr₀.₂O₂ and monolayer WS₂, with two interfaces", "formula": "W12Zr8H8O84S24Si32", "method": "A stack is periodic, with one perfect trigonal prismatic sheet of 12 formula units between the two faces of a film of the insulator. The film was melted and quenched alone by the learned potential PET-MAD, with every mass set to 25 u, and four hydrogens on each face, which extra anions balance (two H₂O in an oxide). Restraints kept it within 21 Å, the anions apart, and each hydrogen on an anion near its face. That potential, with D3's dispersion, laid the sheet on the film and set the stack's height. Then r²SCAN+rVV10 relaxed its atoms for up to about eight steps at Γ, and r²SCAN at one other k-point lined up the sheet and the film's middle by the potentials at their atoms. The insulator's edges are medians over 6 cells of the glass alone, which PET-MAD quenched and r²SCAN relaxed. They are from PBE0 with 1/ε∞ of exact exchange, in one snapshot of PET-MAD's zero-point and 300 K vibrations. The sheet is cut from the 2H crystal, as r²SCAN+rVV10 relaxes that. Its edges are the free sheet's in HSE06, each moved as spin–orbit coupling moves r²SCAN's. The code is our DFT code, but for the crystal, the spin–orbit shifts and the glass's ε∞, which are VASP's.", "check_against_measurements": {"summary": "This method failed its check, against 20 barriers for holes by photoemission on MoS₂ and WS₂ of one or more layers. A change of insulator was 1.31 eV off (root mean square), where 0.5 was allowed and predicting no change gives 1.28. The values were 1.0 eV off, and the worst, one each of TiO₂ and ZnO, 2.5 eV. Three changes of channel on silica were 0.95 eV off, against 0.57. Six conduction edges by internal photoemission were from 0.4 eV too low to 1.4 eV too high. These figures are from before hydrogen was tethered to the anions in the melt. The channel's gap, which the barrier for electrons subtracts, is unchecked, as are the density, the permittivity and the bonds.", "properties": {}}, "caveats": ["The barriers rest on the dipoles of the film's faces, which the potential and the assumed amount of hydrogen set, and the standard errors leave that out. The potential feels no long-range field, and nothing keeps a film unpolarised. So a stack's barriers are for the film's middle, between faces whose own can differ by 2 eV. An insulator that is grown on a sheet may meet it quite differently, and its screening of the sheet's gap isn't included.", "A stack has a gap if r²SCAN gives it over 0.3 eV at its one k-point. The others are averaged in, and the mean is unsound if they are the majority.", "By our own rule, a cell is partly crystallised if its cations' strongest Bragg peak is over half a perfect crystal's. Glassy ones have 0.15 to 0.4 of it, and some lie between.", "The hybrid's gaps of these glasses can miss those of real films by about 2 eV either way. Silica's is 9.9 eV against a measured 8.9 (Afanas'ev and Stesmans, 2000).", "The quick quench leaves defects in some films, such as molecules of water, or silicon with under four anions."], "against_photoemission": "This very pair wasn't compared. In the check's SiO₂ on monolayer WS₂, the barrier for holes is 0.97 eV above one group's measured value. In the check's SiO₂ on multilayer WS₂, the insulator's conduction edge over the channel's valence edge is 0.59 eV above one group's measured value, and the barrier for holes is 0.85 eV above one group's measured value. This design may miss by another amount.", "this_stack": {"electron_barrier_ev": 2.674, "hole_barrier_ev": 4.217, "r2scan_gap_at_one_k_point_ev": 2.481}, "mean_of_all_stacks": {"electron_barrier_ev": 2.551, "hole_barrier_ev": 4.341, "percent_with_a_gap": 100.0}, "partly_crystallised": false, "strongest_bragg_peak_of_the_cations": 0.264, "closest_pair_across_without_hydrogen": {"atoms": "S–O", "angstrom": 2.95}, "hydrogens_on_no_anion": 0, "quench_ps": 13.8, "structure_from_learned_potential": {"lattice_angstrom": [[10.97, 0.0, 0.0], [-5.485, 9.5, 0.0], [0.0, 0.0, 26.637]], "sites_fractional": [["W", 0.1698, 0.6644, 0.0586], ["S", 0.8368, 0.3317, 0.9994], ["S", 0.8367, 0.3325, 0.1168], ["W", 0.3365, 0.9981, 0.0585], ["S", 0.0046, 0.6651, 0.9993], ["S", 0.0029, 0.6658, 0.1164], ["W", 0.1699, 0.1649, 0.0581], ["S", 0.8362, 0.8316, 0.9988], ["S", 0.8366, 0.8324, 0.1152], ["W", 0.3362, 0.4981, 0.0586], ["S", 0.0035, 0.1653, 0.9993], ["S", 0.0025, 0.1642, 0.1166], ["W", 0.5034, 0.8311, 0.0588], ["S", 0.1701, 0.4988, 0.9997], ["S", 0.1693, 0.4984, 0.1173], ["W", 0.5022, 0.3305, 0.058], ["S", 0.1707, 0.9983, 0.9995], ["S", 0.1686, 0.9974, 0.1166], ["W", 0.6694, 0.6652, 0.0579], ["S", 0.3363, 0.3319, 0.9996], ["S", 0.3366, 0.3314, 0.117], ["W", 0.8363, 0.9987, 0.0575], ["S", 0.5027, 0.665, 0.9999], ["S", 0.5042, 0.6651, 0.1172], ["W", 0.67, 0.1652, 0.0582], ["S", 0.3372, 0.831, 0.0008], ["S", 0.3363, 0.8316, 0.1174], ["W", 0.8374, 0.4984, 0.058], ["S", 0.5025, 0.1637, 0.9996], ["S", 0.5033, 0.1651, 0.1169], ["W", 0.0031, 0.8314, 0.0575], ["S", 0.6697, 0.4979, 0.9998], ["S", 0.6698, 0.4984, 0.116], ["W", 0.0033, 0.3317, 0.0583], ["S", 0.6685, 0.9974, 0.9995], ["S", 0.6709, 0.9986, 0.1167], ["O", 0.648, 0.3087, 0.8185], ["Si", 0.2636, 0.5469, 0.2978], ["Si", 0.54, 0.6554, 0.6927], ["O", 0.1415, 0.7508, 0.4164], ["O", 0.1321, 0.5592, 0.3225], ["Si", 0.8145, 0.0079, 0.4499], ["O", 0.5211, 0.8826, 0.5687], ["O", 0.5049, 0.7221, 0.6449], ["O", 0.9967, 0.5936, 0.2411], ["O", 0.4995, 0.2656, 0.5452], ["Zr", 0.496, 0.1993, 0.3218], ["O", 0.848, 0.5481, 0.7881], ["O", 0.887, 0.4863, 0.3711], ["O", 0.6749, 0.594, 0.4839], ["O", 0.4176, 0.3446, 0.8257], ["O", 0.8491, 0.292, 0.4353], ["O", 0.0665, 0.0255, 0.531], ["O", 0.8712, 0.7623, 0.552], ["Zr", 0.7471, 0.1179, 0.7161], ["O", 0.9665, 0.298, 0.3488], ["O", 0.1048, 0.4888, 0.418], ["O", 0.3522, 0.25, 0.6541], ["Zr", 0.1823, 0.8988, 0.3685], ["O", 0.2369, 0.3904, 0.2881], ["Si", 0.2298, 0.2575, 0.3182], ["O", 0.3992, 0.0267, 0.6167], ["Si", 0.4557, 0.1645, 0.4965], ["O", 0.3761, 0.047, 0.3678], ["O", 0.8213, 0.6155, 0.3034], ["Si", 0.197, 0.649, 0.4367], ["O", 0.7927, 0.8532, 0.4564], ["Si", 0.7151, 0.6314, 0.5429], ["Si", 0.9548, 0.3961, 0.3918], ["O", 0.5194, 0.318, 0.7357], ["O", 0.0977, 0.8244, 0.8296], ["O", 0.1579, 0.6222, 0.8554], ["Si", 0.222, 0.7894, 0.8452], ["O", 0.1933, 0.4004, 0.8456], ["O", 0.8259, 0.6376, 0.8957], ["O", 0.8106, 0.0119, 0.7587], ["O", 0.5532, 0.8787, 0.3512], ["Zr", 0.7488, 0.0801, 0.5958], ["O", 0.4018, 0.6173, 0.3322], ["O", 0.3851, 0.1029, 0.7966], ["O", 0.6709, 0.0173, 0.4484], ["O", 0.5895, 0.2088, 0.46], ["Si", 0.6882, 0.1673, 0.4304], ["O", 0.6192, 0.391, 0.3504], ["O", 0.6021, 0.6774, 0.5625], ["Si", 0.2013, 0.6346, 0.5552], ["O", 0.3472, 0.1814, 0.4608], ["O", 0.7235, 0.7662, 0.8162], ["Si", 0.2584, 0.4899, 0.732], ["O", 0.7887, 0.0564, 0.3079], ["Si", 0.0571, 0.1624, 0.515], ["O", 0.2657, 0.6461, 0.2499], ["O", 0.2601, 0.3557, 0.7561], ["Si", 0.4982, 0.2758, 0.7946], ["O", 0.614, 0.3308, 0.6422], ["O", 0.4183, 0.6219, 0.7341], ["O", 0.6903, 0.7658, 0.7159], ["O", 0.7872, 0.65, 0.3954], ["O", 0.8571, 0.9457, 0.2214], ["Zr", 0.8737, 0.7065, 0.8284], ["O", 0.3339, 0.6082, 0.5673], ["Si", 0.772, 0.5303, 0.3562], ["O", 0.4027, 0.0052, 0.5165], ["O", 0.1517, 0.5176, 0.7661], ["Si", 0.8422, 0.5815, 0.2462], ["Si", 0.1353, 0.6633, 0.2764], ["O", 0.3007, 0.8781, 0.895], ["O", 0.2453, 0.7881, 0.5763], ["O", 0.895, 0.0646, 0.3969], ["Si", 0.931, 0.1383, 0.3425], ["Si", 0.6347, 0.0317, 0.3259], ["Si", 0.1055, 0.4769, 0.8246], ["O", 0.9342, 0.3852, 0.8294], ["O", 0.0615, 0.1353, 0.3154], ["O", 0.2766, 0.9506, 0.7224], ["Si", 0.2236, 0.1777, 0.4266], ["O", 0.5702, 0.6811, 0.4075], ["Si", 0.4932, 0.7204, 0.5851], ["Si", 0.2549, 0.312, 0.8145], ["O", 0.8076, 0.3093, 0.7429], ["Zr", 0.0752, 0.3657, 0.6203], ["O", 0.4901, 0.7575, 0.8841], ["Si", 0.7054, 0.6931, 0.4355], ["O", 0.2744, 0.2849, 0.3779], ["O", 0.0693, 0.9277, 0.6179], ["O", 0.3339, 0.8396, 0.7989], ["O", 0.8533, 0.9727, 0.592], ["O", 0.7175, 0.2404, 0.5714], ["O", 0.2072, 0.456, 0.6751], ["O", 0.3582, 0.7183, 0.4178], ["O", 0.8919, 0.1035, 0.499], ["Si", 0.5055, 0.3539, 0.6769], ["O", 0.7183, 0.4185, 0.2352], ["O", 0.5553, 0.0353, 0.7477], ["Si", 0.8093, 0.3857, 0.7942], ["O", 0.1302, 0.076, 0.7097], ["Si", 0.3987, 0.9781, 0.7638], ["O", 0.1247, 0.0207, 0.4043], ["O", 0.5421, 0.516, 0.6751], ["O", 0.6445, 0.0141, 0.6554], ["Si", 0.4717, 0.726, 0.3781], ["O", 0.9331, 0.8541, 0.7653], ["O", 0.0939, 0.2676, 0.5615], ["Si", 0.7821, 0.8538, 0.7639], ["Si", 0.9617, 0.9192, 0.5752], ["Si", 0.3938, 0.9323, 0.5707], ["O", 0.1519, 0.1458, 0.8207], ["O", 0.1616, 0.8097, 0.2997], ["O", 0.829, 0.6873, 0.2078], ["O", 0.1838, 0.6372, 0.4962], ["O", 0.7161, 0.4984, 0.5679], ["O", 0.0656, 0.5163, 0.5843], ["O", 0.1456, 0.2323, 0.4646], ["Zr", 0.2435, 0.0411, 0.656], ["Si", 0.6396, 0.3312, 0.5816], ["O", 0.8949, 0.2215, 0.6494], ["O", 0.3318, 0.2089, 0.2924], ["Zr", 0.1407, 0.0036, 0.7717], ["O", 0.6562, 0.1501, 0.3694], ["O", 0.5577, 0.0766, 0.2846], ["H", 0.8345, 0.9837, 0.2504], ["H", 0.9247, 0.0259, 0.2023], ["H", 0.8442, 0.7799, 0.2177], ["H", 0.687, 0.3969, 0.2008], ["H", 0.7756, 0.59, 0.9255], ["H", 0.4183, 0.6601, 0.8809], ["H", 0.5628, 0.7691, 0.8606], ["H", 0.3835, 0.8706, 0.9019]]}, "structure_after_r2scan": {"lattice_angstrom": [[10.97, 0.0, 0.0], [-5.485, 9.5, 0.0], [0.0, 0.0, 26.637]], "sites_fractional": [["W", 0.1667, 0.6383, 0.0623], ["S", 0.8334, 0.305, 0.003], ["S", 0.833, 0.3055, 0.1209], ["W", 0.333, 0.9714, 0.062], ["S", 0.001, 0.6386, 0.0028], ["S", 0.9997, 0.639, 0.1207], ["W", 0.1662, 0.1382, 0.0617], ["S", 0.8332, 0.8059, 0.0025], ["S", 0.8333, 0.8064, 0.1196], ["W", 0.3331, 0.4716, 0.0621], ["S", 0.0001, 0.1393, 0.0028], ["S", 0.9997, 0.1381, 0.1208], ["W", 0.5003, 0.8052, 0.0624], ["S", 0.1666, 0.472, 0.0031], ["S", 0.1666, 0.4716, 0.1212], ["W", 0.4989, 0.304, 0.0613], ["S", 0.1669, 0.9718, 0.0028], ["S", 0.1657, 0.9714, 0.1208], ["W", 0.6666, 0.6387, 0.0617], ["S", 0.3323, 0.305, 0.0027], ["S", 0.3333, 0.3045, 0.1207], ["W", 0.8331, 0.9726, 0.0615], ["S", 0.4994, 0.6385, 0.0032], ["S", 0.5004, 0.638, 0.1211], ["W", 0.6663, 0.1384, 0.0619], ["S", 0.3338, 0.8043, 0.0037], ["S", 0.3334, 0.8053, 0.1212], ["W", 0.8338, 0.472, 0.0617], ["S", 0.4993, 0.1371, 0.0027], ["S", 0.4996, 0.1387, 0.1208], ["W", 0.9999, 0.8052, 0.0615], ["S", 0.6668, 0.4717, 0.0028], ["S", 0.6652, 0.4703, 0.1199], ["W", 0.0001, 0.3053, 0.0621], ["S", 0.6657, 0.9717, 0.0029], ["S", 0.6674, 0.9725, 0.121], ["O", 0.6417, 0.3228, 0.8148], ["Si", 0.2722, 0.56, 0.2925], ["Si", 0.5332, 0.6631, 0.6943], ["O", 0.1738, 0.7706, 0.4119], ["O", 0.1541, 0.5787, 0.3252], ["Si", 0.8231, 0.0215, 0.446], ["O", 0.5146, 0.89, 0.5693], ["O", 0.5055, 0.7421, 0.6484], ["O", 0.9711, 0.5666, 0.2511], ["O", 0.494, 0.2724, 0.5413], ["Zr", 0.5142, 0.2251, 0.3167], ["O", 0.8446, 0.5632, 0.7859], ["O", 0.8979, 0.4955, 0.367], ["O", 0.6523, 0.6108, 0.4833], ["O", 0.4085, 0.3559, 0.8204], ["O", 0.8532, 0.3016, 0.4324], ["O", 0.0639, 0.0305, 0.5273], ["O", 0.8637, 0.7713, 0.549], ["Zr", 0.7453, 0.1312, 0.7152], ["O", 0.9812, 0.3115, 0.3474], ["O", 0.1079, 0.4993, 0.4204], ["O", 0.3424, 0.2579, 0.6502], ["Zr", 0.1925, 0.9107, 0.3632], ["O", 0.2397, 0.4012, 0.2853], ["Si", 0.2376, 0.2695, 0.3143], ["O", 0.3924, 0.0341, 0.6148], ["Si", 0.4575, 0.1702, 0.4932], ["O", 0.3839, 0.0598, 0.3578], ["O", 0.8043, 0.6187, 0.3092], ["Si", 0.2203, 0.6614, 0.4319], ["O", 0.7999, 0.867, 0.4548], ["Si", 0.7052, 0.6427, 0.5416], ["Si", 0.9644, 0.4067, 0.3905], ["O", 0.5094, 0.3237, 0.7316], ["O", 0.0964, 0.8353, 0.8292], ["O", 0.1525, 0.6318, 0.8542], ["Si", 0.2209, 0.7996, 0.845], ["O", 0.1815, 0.4057, 0.8423], ["O", 0.8241, 0.6336, 0.8948], ["O", 0.8063, 0.0205, 0.7568], ["O", 0.5578, 0.895, 0.3448], ["Zr", 0.7495, 0.0967, 0.594], ["O", 0.4252, 0.6386, 0.3183], ["O", 0.3812, 0.1132, 0.7944], ["O", 0.6773, 0.0265, 0.4435], ["O", 0.5944, 0.214, 0.4585], ["Si", 0.6928, 0.1766, 0.4268], ["O", 0.6215, 0.3971, 0.36], ["O", 0.598, 0.6881, 0.5667], ["Si", 0.2068, 0.6453, 0.5507], ["O", 0.3523, 0.1846, 0.4552], ["O", 0.7265, 0.7827, 0.8188], ["Si", 0.2473, 0.4997, 0.7302], ["O", 0.7991, 0.0721, 0.3047], ["Si", 0.0636, 0.1726, 0.5116], ["O", 0.2468, 0.6422, 0.2446], ["O", 0.2405, 0.359, 0.7522], ["Si", 0.4908, 0.2865, 0.7911], ["O", 0.6053, 0.3418, 0.6386], ["O", 0.4095, 0.6262, 0.735], ["O", 0.6834, 0.7656, 0.7192], ["O", 0.8059, 0.653, 0.4049], ["O", 0.8746, 0.9085, 0.236], ["Zr", 0.8729, 0.7172, 0.8298], ["O", 0.3295, 0.6145, 0.5731], ["Si", 0.7755, 0.5359, 0.3624], ["O", 0.4024, 0.0119, 0.5144], ["O", 0.1425, 0.5298, 0.7643], ["Si", 0.8194, 0.5594, 0.2557], ["Si", 0.1246, 0.6587, 0.2772], ["O", 0.2975, 0.887, 0.8951], ["O", 0.2386, 0.7944, 0.5733], ["O", 0.9049, 0.0747, 0.3931], ["Si", 0.9416, 0.1507, 0.3391], ["Si", 0.6448, 0.0493, 0.321], ["Si", 0.098, 0.4873, 0.8229], ["O", 0.9262, 0.3969, 0.8274], ["O", 0.0699, 0.1445, 0.3109], ["O", 0.2747, 0.9584, 0.7204], ["Si", 0.2289, 0.1847, 0.4223], ["O", 0.6022, 0.7033, 0.3929], ["Si", 0.4898, 0.7321, 0.5887], ["Si", 0.2437, 0.3193, 0.8108], ["O", 0.8035, 0.3234, 0.7401], ["Zr", 0.0813, 0.382, 0.6145], ["O", 0.4953, 0.7827, 0.8846], ["Si", 0.7126, 0.7074, 0.4339], ["O", 0.2784, 0.294, 0.3743], ["O", 0.0618, 0.9369, 0.6156], ["O", 0.3321, 0.8517, 0.7984], ["O", 0.8508, 0.9863, 0.5874], ["O", 0.7128, 0.2523, 0.5687], ["O", 0.2004, 0.476, 0.6725], ["O", 0.373, 0.7069, 0.4088], ["O", 0.9011, 0.1212, 0.4942], ["Si", 0.4955, 0.3626, 0.6734], ["O", 0.6955, 0.3879, 0.2557], ["O", 0.5541, 0.047, 0.7464], ["Si", 0.8042, 0.4001, 0.7916], ["O", 0.1277, 0.0831, 0.7088], ["Si", 0.3962, 0.9881, 0.7623], ["O", 0.1299, 0.0281, 0.3997], ["O", 0.53, 0.5242, 0.6725], ["O", 0.6459, 0.0323, 0.6538], ["Si", 0.4902, 0.7375, 0.3673], ["O", 0.9301, 0.8633, 0.7651], ["O", 0.1059, 0.2773, 0.5587], ["Si", 0.7794, 0.8633, 0.7649], ["Si", 0.9567, 0.9287, 0.5718], ["Si", 0.3881, 0.9394, 0.569], ["O", 0.1455, 0.1525, 0.818], ["O", 0.1483, 0.8088, 0.2956], ["O", 0.7916, 0.6426, 0.2122], ["O", 0.2323, 0.6666, 0.4919], ["O", 0.708, 0.5077, 0.5637], ["O", 0.0616, 0.5188, 0.5721], ["O", 0.1547, 0.2406, 0.4614], ["Zr", 0.2364, 0.0489, 0.6544], ["Si", 0.6326, 0.3412, 0.5783], ["O", 0.9003, 0.2386, 0.6438], ["O", 0.3465, 0.2308, 0.2881], ["Zr", 0.1378, 0.009, 0.771], ["O", 0.6636, 0.1636, 0.3658], ["O", 0.5748, 0.0997, 0.2792], ["H", 0.825, 0.9416, 0.2569], ["H", 0.973, 0.9777, 0.2394], ["H", 0.8207, 0.7415, 0.2202], ["H", 0.71, 0.3289, 0.2323], ["H", 0.7866, 0.5856, 0.9261], ["H", 0.4551, 0.6893, 0.8984], ["H", 0.5694, 0.7909, 0.8624], ["H", 0.3808, 0.881, 0.9029]]}, "definitions": "The barrier for holes is the channel's valence edge less the insulator's, and that for electrons is the insulator's conduction edge less the channel's. By our own rule, the glass's valence edge passes over one filled level for every 20 anions, which in oxides usually puts it 0.2 to 0.7 eV under the highest, and with nitrogen can put it further. Its conduction edge passes over up to as many empty levels that are spread over fewer than ten atoms.", "run_times": ["r²SCAN and HSE06 on the channel in our DFT code, 2 runs (3 to 12 atoms): 22 to 28 s each on 16 vCPUs (AMD EPYC, Intel Xeon).", "melt, quench and vibrations of the glass with PET-MAD, 6 runs (105 atoms): 2,096 to 2,919 s each on 4 vCPUs (AMD EPYC).", "r²SCAN relaxation of the glass in our DFT code, 6 runs (105 atoms): 147 to 298 s each on 16 vCPUs (AMD EPYC, Intel Xeon).", "levels of the glass in our DFT code, once with HSE06 and twice with dielectric-dependent PBE0, 6 runs (105 atoms): 172 to 448 s each on 16 vCPUs (AMD EPYC, Intel Xeon).", "melt and quench of the film with PET-MAD, 16 runs (132 atoms): 1,744 to 2,681 s each on 4 vCPUs (AMD EPYC).", "relaxation of the sheet on the film with PET-MAD and D3, 16 runs (168 atoms): 298 to 774 s each on 4 vCPUs (AMD EPYC, Intel Xeon).", "r²SCAN+rVV10 relaxation of the stack in our DFT code, 16 runs (168 atoms): 59 to 331 s each on 16 vCPUs (AMD EPYC, Intel Xeon)."]}